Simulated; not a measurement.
{"formula": "Rb2V3MoF12", "space_group": "R-3m", "property": "band gap", "method": {"name": "HSE06, without phonons or spin–orbit coupling", "program": "dft", "known_error": "In our tests HSE06 and r²SCAN disagreed on which magnets are half-metals, as on Co₂MnSi and Co₂FeSi, and we have no test of one spin's gap against measurement."}, "notes": ["HSE06 exaggerates a metal's splitting of the spins, and can make a half-metal of one that really has no such gap, or no moments.", "The calculation keeps the crystal's symmetry, so it could miss a gap that needs orbitals or charges to order, or atoms to pair.", "Spin–orbit coupling, which is left out, can open a gap in a partly filled 4d or 5d shell.", "An atomic sphere holds only a third to three quarters of a 4d or 5d ion's spin.", "The remaining notes are on the crystal's structure and ground state.", "r²SCAN+U can choose the wrong magnetic order, or give one to a crystal that really has none."], "caution": "The crystal's structure or ground state is in some doubt; see the notes after the results.", "values": {"band_gap_eV": 0.0, "gap_of_one_spin_eV": 8.37, "sizes_of_the_largest_moments_within_atomic_spheres_μB": {"V": 2.02, "Mo": 1.75}}, "structure": {"cell": {"a": 7.436, "c": 18.362}, "sites": [["Rb", "6c", 0, 0, 0.3814], ["V", "9d", 0.5, 0, 0.5], ["Mo", "3a", 0, 0, 0], ["F", "18h", 0.1302, 0.8698, 0.1892], ["F", "18h", 0.1376, 0.8624, 0.943]], "relaxed_in": "r²SCAN+U (U = 1 eV on V and 2.7 eV on Mo)", "starting_structure": "a calculated one from the Alexandria database"}, "ground_state": {"method": "r²SCAN+U", "program": "dft", "energy_above_hull_meV_per_atom": 12, "band_gap_eV": 0.0, "magnetic_order": "ferromagnetic", "kind_of_order_is_decided_in_this_method": false}, "notes_on_the_results": {"notes": ["The bands touch, cross or nearly do, so any gap is under 0.05 eV.", "The band edges aren't followed once the gap has closed, so how far the bands overlap or have crossed is unknown.", "It is a half-metal in HSE06: the minority spin has a gap of 8.37 eV, with the Fermi level about 6.4 eV above the gap's lower edge.", "In r²SCAN+U it is a half-metal too.", "The remaining notes are on the crystal's structure and ground state.", "The lowest calculated mixture of competing phases rests on the fitted energy of Mo, with which that metal's compounds are usually off by 0.1 eV for each of its atoms, and seldom by over 0.3. Alloys and other metal-rich compounds of Mo are left out in r²SCAN+U, and one of them might lower the mixture.", "The magnetic order is undecided, since the lowest states are too close to rank with confidence.", "The ground state's Fermi level lies about 0.3 eV below a gap of about 1.6 eV, with 1 hole between them for every 18 atoms.", "The crystal comes out as a metal with its U, which suits insulators: a U favours moments, and an order of charges or orbitals that would open a gap can be missed."]}, "run_times": {"this_property": ["HSE06 single point with band energies (18 atoms, 4×4×4 k-mesh, bands at 2 k-points, spin-polarised): 2.0 min on 16 vCPUs (Intel Xeon).", "HSE06 single point with band energies (18 atoms, 4×4×4 k-mesh, bands at 2 k-points, spin-polarised): 74 s on 32 vCPUs (Intel Xeon).", "PBEsol+U single point, 2 runs (18 atoms, 2×2×2 k-mesh, spin-polarised): 8 to 10 s each on 4 vCPUs (Intel Xeon).", "PBEsol+U search for the lowest filling of the orbitals (18 atoms, 2×2×2 k-mesh, spin-polarised, light settings): 60 s on 4 vCPUs (Intel Xeon).", "Together these used 77 vCPU-minutes."]}}